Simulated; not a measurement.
{"formula": "Pr3Cu4Sn4", "space_group": "Immm", "property": "Mössbauer parameters", "of": {"nucleus": "119Sn"}, "method": {"name": "r²SCAN", "program": "our DFT code", "known_error": "In our tests its isomer shifts missed 27 measured ones by 0.12 mm/s on average, and its splittings were typically a quarter off, and too large for tin(II)."}, "notes": ["The parameters are for atoms at rest. Velocities are for the γ ray of 23.87 keV. The splitting has the sign of eQVzz, for the excited level's tabulated quadrupole moment Q of −132 mb (Stone, IAEA, INDC(NDS)-0833, 2021). A site's number counts its element's sites in the structure's order.", "The isomer shift is against CaSnO₃ or SnO₂, from the density at the nucleus by a straight line that is fitted to the measured shifts of 27 sites. How well it ranks similar crystals hasn't been tested. Any hyperfine field from the 4f moments of Pr is left out.", "Spin–orbit coupling is left out, which can move the gradients at and beside Sn. In our tests it moved some heavy elements' by next to nothing, and Bi's in Bi₂Se₃ by over half.", "The remaining notes are on the crystal's structure and ground state.", "Pr is calculated as trivalent, with its 4f electrons held in the core, so their moment and levels are left out. Its PAW file is pslibrary's, regenerated with an added f projector that was set by agreement with VASP.", "The ground state's values with spin–orbit coupling are our DFT code's without it, plus the changes that VASP finds in r²SCAN, since our DFT code can't add it with our PAW files that hold 4f electrons in the core."], "values": {"sites": {"Sn1": {"isomer_shift_mm_per_s": 1.83, "quadrupole_splitting_mm_per_s": -0.88, "Vzz_1e21_V_per_m2": 9.86, "asymmetry": 0.68, "Vzz_axis": "along b (towards a neighbouring Sn)"}, "Sn2": {"isomer_shift_mm_per_s": 1.68, "quadrupole_splitting_mm_per_s": -0.98, "Vzz_1e21_V_per_m2": 11.0, "asymmetry": 0.67, "Vzz_axis": "along b"}}, "mean_isomer_shift_mm_per_s": 1.75}, "structure": {"cell": {"a": 4.593, "b": 7.027, "c": 15.108}, "sites": [["Pr", "2a", 0, 0, 0], ["Pr", "4j", 0.5, 0, 0.3657], ["Cu", "8l", 0, 0.3193, 0.3332], ["Sn", "4h", 0, 0.1993, 0.5], ["Sn", "4i", 0, 0, 0.2164]], "relaxed_in": "r²SCAN", "starting_structure": "a calculated one from the Materials Project"}, "ground_state": {"method": "r²SCAN", "program": "our DFT code", "energy_above_hull_meV_per_atom": 0, "magnetic_order_without_4f_moments": "none"}, "notes_on_the_results": {"notes": ["By Löwdin's projections, Sn1's valence shell holds 1.36 s and 3.15 p electrons, of which the p orbital along the axis of Vzz holds 0.91 electrons, and the two across it 1.12 each on average; Sn2's valence shell holds 1.44 s and 3.37 p electrons, of which the p orbital along the axis of Vzz holds 1.07 electrons, and the two across it 1.15 each on average. These counts move charge from anions to cations, so they compare only between sites with like neighbours, and to about 0.03 electron. In our tests such counts followed large changes of a gradient, but not always those of about 10%. In a few test crystals an s electron was worth about +3.6 mm/s of shift, and a p electron −0.4."]}, "run_times": {"this_property": ["Our DFT code, r²SCAN single point with electric field gradients, 2 runs (11 atoms): 13 s (432 k-points) and 28 s (960 k-points) on 16 vCPUs (AMD EPYC).", "Our DFT code, r²SCAN single point (11 atoms, 432 k-points): 18 s on 16 vCPUs (AMD EPYC).", "Together these used 16 vCPU-minutes."]}}